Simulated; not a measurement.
{"formula": "MnNi3Pt12", "space_group": "P4/mmm", "property": "Bader charges", "method": {"name": "r²SCAN, with Bader's analysis of the density", "program": "our DFT code", "known_error": "In our tests on over 100 crystals, our DFT code's and VASP's mean charges of an element differed by 0.01 e in the median, and by about 0.3 e at most, in perchlorates, where our DFT code's match a calculation with all the electrons."}, "notes": ["Sites are numbered by element in the order of the structure's list, and are given only where an element's atoms differ by 0.05 e or more.", "A Bader charge is not an oxidation state: in a salt it's usually smaller, and in an alloy it also counts how the atoms share the space.", "Our own script averages the atoms' charges, and gives any maximum of the density on a bond between two like atoms of a non-metal or metalloid to those atoms.", "Electrons between the atoms, as in an electride, count as an atom's unless the density has a maximum there.", "The values leave out spin–orbit coupling.", "The remaining notes are on the crystal's structure and ground state.", "r²SCAN can give a metal moments that are too large, or that the real one lacks, and can choose the wrong order."], "caution": "The crystal's structure or ground state is in some doubt; see the notes after the results.", "structure": {"cell": {"a": 3.871, "c": 15.44}, "sites": [["Mn", "1a", 0, 0, 0], ["Ni", "1b", 0, 0, 0.5], ["Ni", "2g", 0, 0, 0.253], ["Pt", "1c", 0.5, 0.5, 0], ["Pt", "1d", 0.5, 0.5, 0.5], ["Pt", "2h", 0.5, 0.5, 0.2519], ["Pt", "4i", 0, 0.5, 0.1281], ["Pt", "4i", 0, 0.5, 0.376]], "relaxed_in": "r²SCAN", "starting_structure": "a calculated one from the Alexandria database"}, "values": {"mean_charges_e": {"Mn": 1.14, "Ni": 0.55, "Pt": -0.23}, "charges_of_unlike_sites_e": {"Pt1": -0.38, "Pt2": -0.18, "Pt3": -0.18, "Pt4": -0.28, "Pt5": -0.19}, "mean_basin_volumes_Å3": {"Mn": 9.4, "Ni": 9.9, "Pt": 16.0}}, "ground_state": {"method": "r²SCAN", "program": "our DFT code", "energy_above_hull_meV_per_atom": 18, "magnetic_order": "antiferromagnetic", "kind_of_order_is_decided_in_this_method": false}, "notes_on_the_results": {"notes": ["The remaining notes are on the crystal's structure and ground state.", "The magnetic order is undecided, since the lowest states are too close to rank with confidence."]}, "run_times": {"this_property": ["Our DFT code, r²SCAN single point with Bader charges (32 atoms, 324 k-points, spin-polarised): 3.5 min on 16 vCPUs (Intel Xeon)."]}}